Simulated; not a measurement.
{"formula": "Fr2Pu3O8(TeO3)2", "space_group": "P-1", "property": "magnetic ground state among collinear orders", "method": {"name": "r²SCAN+U (U = 1 eV on Pu)", "program": "dft", "known_error": "Our tests don't give its error for the magnetic order of a compound of Np or Pu, and it can choose the wrong order, or give one to a crystal that really has none."}, "notes": ["The moments are spins alone, and a site's is that within a sphere whose radius is about 0.4 of its atom's shortest bond.", "A label such as Pu1 counts that element's sites, in the structure's order.", "The values with spin–orbit coupling rest on a further run, with no atom moved and the spins started along c. All the others leave it out. A small change in an actinide's spin doesn't show that the coupling matters little.", "Nearly all the compounds of Fr from which the hull is built are copies of like elements' compounds, so a missing competing phase is likelier than usual.", "The moments on plutonium are the spins alone, without the orbital moment, which opposes the spin and is usually as large or larger. The real moments on plutonium, and their order, may be quite different, or they may vanish.", "With spin–orbit coupling a gap in r²SCAN+U is usually too narrow, so it needn't be nearer the real one than the gap without."], "caution": "Some of these results are doubtful; see the notes after them.", "values": {"magnetic_order": "ferromagnetic", "kind_of_order_is_decided_in_this_method": false, "net_moment_μB_per_formula_unit": 6.0, "magnetisation_T": 0.17, "site_moments_μB": {"Pu1": 1.7, "Pu2": 1.68, "O2": -0.1, "O4": -0.05, "O6": -0.11, "O7": -0.1}, "with_spin_orbit": {"sizes_of_spin_moments_μB": {"Pu": 1.56}, "net_spin_moment_μB_per_formula_unit": 5.63}, "without_it_on_the_same_k_points": {"sizes_of_spin_moments_μB": {"Pu": 1.69}, "net_spin_moment_μB_per_formula_unit": 6.0}, "list_of_orders": [{"order": "spins opposed in none of the Pu2–Pu2 pairs at 3.73 Å, none of the Pu1–Pu2 pairs at 4.07 Å, none of the Pu2–Pu2 pairs at 6.08 Å and all at 6.75 Å", "energy_meV_per_magnetic_atom": 0.0}, {"order": "parallel spins", "energy_meV_per_magnetic_atom": 0}, {"order": "spins opposed in none of the Pu2–Pu2 pairs at 3.73 Å, none of the Pu1–Pu2 pairs at 4.07 Å, all of the Pu2–Pu2 pairs at 6.08 Å and none at 6.75 Å", "energy_meV_per_magnetic_atom": 0.0}, {"order": "spins opposed in all of the Pu2–Pu2 pairs at 3.73 Å, all of the Pu1–Pu2 pairs at 4.07 Å, all of the Pu2–Pu2 pairs at 6.08 Å and all at 6.75 Å", "energy_meV_per_magnetic_atom": 5.7}]}, "structure": {"cell": {"a": 6.944, "b": 7.773, "c": 8.726, "alpha": 111.08, "beta": 99.03, "gamma": 99.74}, "sites": [["Fr", "2i", 0.2945, 0.6569, 0.2045], ["Pu", "1a", 0, 0, 0], ["Pu", "2i", 0.4003, 0.8132, 0.7818], ["Te", "2i", 0.1361, 0.3144, 0.4553], ["O", "2i", 0.0273, 0.7472, 0.7603], ["O", "2i", 0.0508, 0.1659, 0.9058], ["O", "2i", 0.2099, 0.5766, 0.5121], ["O", "2i", 0.3178, 0.9844, 0.0295], ["O", "2i", 0.3539, 0.2444, 0.3733], ["O", "2i", 0.363, -0.0147, 0.6998], ["O", "2i", 0.4256, 0.63, 0.8547]], "relaxed_in": "r²SCAN+U (U = 1 eV on Pu)", "starting_structure": "a guess, made by putting other elements into another crystal's structure, with its cell estimated from like compounds, by learned potentials and a fit to DFT's volumes"}, "ground_state": {"method": "r²SCAN+U", "program": "dft", "energy_above_hull_meV_per_atom": 66}, "notes_on_the_results": {"notes": ["By their coarse meshes of k-points, the list's energies can be several meV off.", "The magnetic order is undecided, since the lowest states are too close to rank with confidence. One of them has opposed spins and no net moment, and the values are for another.", "This is the lowest state found from 19 collinear starts. The list's distances and energies, per Pu, are from rougher runs with fewer k-points, on the structure relaxed from parallel spins. With the full k-points, and relaxed only where that promised a gain, the best other state lies within 0.1 meV per Pu of it. In the rougher runs, an opposed order at +2.9 meV per Pu has a gap in r²SCAN+U that is 0.09 eV wider than parallel spins'. The list leaves out further states, from 0.0 up.", "The electrons with a U may settle in several states, and this is the lowest that a search found in this cell."]}}